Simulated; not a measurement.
{"formula": "Be3Al2Si6O18", "space_group": "P6/mcc", "property": "the elastic constants, and the bulk, shear and Young's moduli", "method": {"name": "small strains, starting from the crystal as relaxed in LDA", "program": "our DFT code", "run_in": "LDA", "as_run": ["Our DFT code strained the relaxed crystal, in LDA."], "in_general": "The cell is strained slightly along each independent direction, its atoms are relaxed, and the elastic constants are read from the stresses, in the ground state's own method and magnetic order. The moduli are Hill's means for a dense polycrystal at 0 K. They say how a perfect crystal gives at first, and nothing of when it yields or breaks. Our DFT code, VASP or ABINIT gives the forces and stresses, and our own scripts fit the constants to them. Outside our DFT code they also relax the atoms, and they correct VASP's stress for its cutoff."}, "notes": ["Our DFT code strained the relaxed crystal, in LDA."], "values": {"bulk_modulus_in_GPa": 186, "shear_modulus_in_GPa": 75, "Young's_modulus_in_GPa": 197}, "structure": {"cell": {"a": 9.157, "c": 9.18}, "sites": [["Be", "6f", 0.5, 0, 0.25], ["Al", "4c", "1/3", "2/3", 0.25], ["Si", "12l", 0.116, 0.3893, 0], ["O", "12l", 0.0742, 0.7625, 0], ["O", "24m", 0.1454, 0.5001, 0.1458]], "relaxed_in": "LDA", "starting_structure": "a measured one from the Crystallography Open Database"}, "notes_on_the_results": {"notes": ["Elastic constants in GPa (atoms relaxed under strains of about 1%, x along a and y in the plane of a and b): C₁₁ = 305, C₁₂ = 135, C₁₃ = 128, C₃₃ = 285, C₄₄ = 62.0.", "A polycrystal, by Hill's mean: bulk modulus 186 GPa, shear modulus 74.5 GPa, Young's modulus 197 GPa, Poisson's ratio 0.32."]}, "run_times": {"this_calculation": ["Our DFT code, LDA relaxation in a fixed cell for the elastic constants, 5 runs (58 atoms, 4×4×4 k-mesh): from 14 s (3 steps) to 2.3 min (6 steps) on 16 vCPUs, summing to 5.4 min."]}}